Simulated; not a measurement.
{"formula": "In2O3", "space_group": "Ia-3", "property": "a dopant's or impurity's charge states, levels and formation energy", "of": {"defect": "interstitial Fe"}, "series": ["Guests between the atoms in In2O3 (Ia-3)", "Fe between the atoms in different crystals"], "results": {"r²SCAN": {"method": {"name": "r²SCAN supercell at one k-point, searched from several starting structures in PBEsol, corrected for its size, and set against HSE06's band edges, with the energies of the states that are stable or nearly so from a larger supercell of 160 atoms", "program": "VASP 6.6.1 for the supercells and the alignment of the band edges, and our DFT code for the host's permittivities, gap in HSE06 and competing phases, with our own scripts for the search, the relaxations and the size correction", "known_error": "As it's run here, against 10 measured levels of interstitials (all in Si or Ge), this method was 0.08 eV off on average, or 7% of the gap (18% at worst), where guessing mid-gap is 27% off. Any that it didn't find in the gap (2) count as at its edge. That passed our mark. The tests of the method as it's run here weren't blind: the calculation, and our rules for which values count, were refined after results on those cases had been seen, though nothing was fitted to them. Formation energies were checked only for 8 interstitial 3d metals in Si, and were 0.43 eV (16%) from measured ones on average, and mostly too low.", "formation_energies": "They are VASP's, all lowered by 0.19 eV, which is our DFT code's difference from it on single points at a charge of +3, each with its own elements. That is because VASP's PAW files here are lighter. At a charge of +4 the shifted energy still lies about 0.14 eV above our DFT code's."}, "values": {"host_band_gap_in_HSE06_eV": 2.6, "stable_charges": [4, 3, 2, 1], "further_charges_may_be_stable": true, "transition_levels": [{"charges": "+4/+3", "above_valence_band_eV": 0.29, "below_conduction_band_eV": 2.31}, {"charges": "+3/+2", "above_valence_band_eV": 1.51, "below_conduction_band_eV": 1.09}, {"charges": "+2/+1", "above_valence_band_eV": null, "below_conduction_band_eV": null}], "formation_energy_with_fermi_level_at_valence_band_top_eV": {"+4": -4.76, "+3": -4.47, "+2": -2.95, "+1": null}, "formation_energy_with_fermi_level_in_mid_gap_eV": -0.56, "growth_for_these_energies": {"favours_the_defect": "most", "chemical_potentials_from_elements_at_0_K_eV": {"Fe": 0.0}, "in_equilibrium_with": ["elemental Fe"]}, "unpaired_electrons": {"+4": 4, "+3": 5, "+2": 4}}, "bader_charges": {"method": "Bader's partition of r²SCAN's density in our DFT code, on VASP's structures and spins, in units of e. They are usually much smaller than formal charges.", "by_the_cell's_charge": {"+4": {"guest": 1.77, "nearest_neighbours": [{"element": "O", "count": 5, "mean_charge": -1.19, "in_the_perfect_crystal": -1.3}]}, "+3": {"guest": 1.7, "nearest_neighbours": [{"element": "O", "count": 5, "mean_charge": -1.27, "in_the_perfect_crystal": -1.3}]}, "+2": {"guest": 1.32, "nearest_neighbours": [{"element": "O", "count": 3, "mean_charge": -1.28, "in_the_perfect_crystal": -1.3}]}}}, "second_code": {"method": "Our DFT code repeated the stable states in r²SCAN as single points on VASP's structures and spins, with its own PAW files and its own energies of the elements. It then searched each for a lower electronic state, with the spin free and the atoms held. The structures, the band edges, any change in a larger supercell and any hydrogen-like estimate are taken from the first calculation, so those aren't checked.", "levels_above_valence_band": {"(+4/+3)": {"VASP_eV": 0.29, "dft_eV": 0.43, "difference_as_percent_of_the_gap": 5.4}, "(+3/+2)": {"VASP_eV": 1.51, "dft_eV": 1.58, "difference_as_percent_of_the_gap": 2.6}}, "formation_energy_from_the_elements_in_mid_gap": {"dft_eV": -0.56, "difference_as_percent": -50.8}, "search_by_charge": {"+4": "It found no state more than 0.05 eV lower.", "+3": "It found no state more than 0.05 eV lower.", "+2": "It found no state more than 0.05 eV lower."}}}, "HSE06": {"method": {"name": "HSE06 supercell at one k-point, with the atoms relaxed from where r²SCAN left them after a search in PBEsol, and also from where the other hybrid did, and corrected for its size, with r²SCAN's changes of energy in a larger supercell of 160 atoms", "program": "Our DFT code, after the semilocal runs in VASP 6.6.1, with our own scripts for the search, the relaxations and the size correction", "known_error": "As it's run here, against 9 measured levels of interstitials (all in Si or Ge), this method was 0.13 eV off on average, or 12% of the gap (28% at worst), where guessing mid-gap is 26% off. Any that it didn't find in the gap (2) count as at its edge. That missed our pass mark, since it lacked over a fifth of the levels. It gave no value for 1 more. The tests of the method as it's run here weren't blind: the calculation, and our rules for which values count, were refined after results on those cases had been seen, though nothing was fitted to them."}, "values": {"host_band_gap_eV": 2.61, "stable_charges": null, "transition_levels": [{"charges": "+3/+2", "above_valence_band_eV": 1.33, "below_conduction_band_eV": 1.28}, {"charges": "+2/+1", "above_valence_band_eV": null, "below_conduction_band_eV": null}, {"charges": "+1/0", "above_valence_band_eV": null, "below_conduction_band_eV": null}], "capture_of_a_carrier": {"charge_before": 2, "captures": "hole", "zero_phonon_line_eV": 1.33, "relaxation_energy_eV": 1.15, "mean_phonon_energy_meV": 51, "huang_rhys_factor": 22.6, "classical_barrier_to_nonradiative_capture_eV": 0.01, "emission_peak_if_radiative_eV": null, "emission_width_at_300_K_eV": null}}}, "DD-RSH-CAM": {"method": {"name": "DD-RSH-CAM supercell at one k-point, with the atoms relaxed from where r²SCAN left them after a search in PBEsol, and also from where the other hybrid did, and corrected for its size, with r²SCAN's changes of energy in a larger supercell of 160 atoms", "program": "Our DFT code, after the semilocal runs in VASP 6.6.1, with our own scripts for the search, the relaxations and the size correction", "known_error": "As it's run here, against 9 measured levels of interstitials (all in Si or Ge), this method was 0.23 eV off on average, or 20% of the gap (54% at worst), and mostly too high, where guessing mid-gap is 26% off. Any that it didn't find in the gap (2) count as at its edge. That missed our pass mark, since it lacked over a fifth of the levels. It gave no value for 1 more. The tests of the method as it's run here weren't blind: the calculation, and our rules for which values count, were refined after results on those cases had been seen, though nothing was fitted to them."}, "values": {"host_band_gap_eV": 3.68, "stable_charges": null, "transition_levels": [{"charges": "+4/+3", "above_valence_band_eV": 0.33, "below_conduction_band_eV": 3.35}, {"charges": "+3/+2", "above_valence_band_eV": 2.62, "below_conduction_band_eV": 1.05}, {"charges": "+2/+1", "above_valence_band_eV": null, "below_conduction_band_eV": null}, {"charges": "+1/0", "above_valence_band_eV": null, "below_conduction_band_eV": null}]}}}, "formation_energy_from_the_elements_in_mid_gap": {"about": "The guest comes from its element at 0 K, and any atom that it replaces returns to its own, so no compound limits their chemical potentials. The Fermi level is in the middle of HSE06's gap, and each method has its own lowest charge there. The elements have r²SCAN's structures and magnetic orders in each method, but for weak moments and moves worth under 0.05 eV, and any change that r²SCAN found in a larger supercell is added in each. Unless it's noted otherwise, the r²SCAN and rev-vdW-DF2 values are VASP's, shifted by our DFT code's difference from it on single points in r²SCAN. The HSE06 value comes from the same code and supercells as its levels, with no dispersion forces. The rev-vdW-DF2 value comes from single points in VASP on r²SCAN's structures and spins, at each charge within 0.5 eV of the lowest in r²SCAN. HSE06's and rev-vdW-DF2's formation energies haven't been checked against measurements.", "r²SCAN": {"program": "VASP, shifted towards our DFT code", "charge": 3, "energy_eV": -0.56}, "HSE06": {"no_value": "It isn't settled in this method."}, "rev-vdW-DF2": {"program": "VASP, shifted towards our DFT code", "charge": 3, "energy_eV": -0.05}, "agreement": {"on_the_sign": "too near zero to tell", "spread_eV": 0.51, "spread_as_percent_of_the_mean_size": 167}}, "explaining_quantities": {"about": "These are for the first supercell, and the charges that came out stable, except those whose energy is only an estimate. Each functional relaxes from the last one's structure, and stops once it's predicted to gain under 8 meV more (16 in r²SCAN, after its first step), so distances may be a few hundredths of an Å off its own minimum, or still the last one's. One k-point can split bonds that should be equal, by as much as 6% for a soft centre in a narrow gap, and so a splitting of that size doesn't show a real distortion. A guest's move off its site may be false too. Orbitals are Kohn–Sham ones at the supercell's one k-point, which misses the band edges, and count from that functional's own valence-band top with no correction for the cell's charge, so they aren't transition levels. The nearest atoms needn't all be bonded.", "host_band_edges_on_r²SCAN's_structure_with_the_mean_potentials_aligned": {"r²SCAN": {"valence_band_top_eV": 0.0, "conduction_band_bottom_eV": 1.66}, "HSE06": {"valence_band_top_eV": -0.75, "conduction_band_bottom_eV": 1.85}}, "host_static_permittivity_in_r²SCAN_principal_values": [10.5, 10.5, 10.5], "r²SCAN": {"moments_and_shares": "within VASP's atomic spheres", "by_charge": {"+4": {"nearest_atoms_Å": {"O": [1.87, 1.9, 1.93, 1.94, 2.01]}, "largest_move_of_a_host_atom_Å": 0.63, "the_cell's_moment_μB": 4, "moment_on_the_guest_μB": 3.28, "highest_filled_orbital": {"eV": -0.14, "percent_on_the_guest": 13}, "lowest_empty_orbital": {"eV": 0.9, "percent_on_the_guest": 44}}, "+3": {"nearest_atoms_Å": {"O": [1.93, 2.0, 2.01, 2.16, 2.23]}, "largest_move_of_a_host_atom_Å": 0.61, "the_cell's_moment_μB": 5, "moment_on_the_guest_μB": 3.97, "highest_filled_orbital": {"eV": -0.11, "percent_on_the_guest": 16}, "lowest_empty_orbital": {"eV": 1.5, "percent_on_the_guest": 84}}, "+2": {"nearest_atoms_Å": {"O": [1.95, 1.95, 1.95], "In": [2.48]}, "largest_move_of_a_host_atom_Å": 0.71, "the_cell's_moment_μB": 4, "moment_on_the_guest_μB": 3.53, "highest_filled_orbital": {"eV": 1.21, "percent_on_the_guest": 72}, "lowest_empty_orbital": {"eV": 2.39, "percent_on_the_guest": 2}}}}, "HSE06": {"moments_and_shares": "Hirshfeld's and Voronoi's, in our DFT code", "by_charge": {"+3": {"is_settled": false, "nearest_atoms_Å": {"O": [1.93, 1.99, 2.0, 2.15, 2.22]}, "largest_move_of_a_host_atom_Å": 0.61, "the_cell's_moment_μB": 5, "moment_on_the_guest_μB": 4.09, "highest_filled_orbital": {"eV": -0.16, "percent_on_the_guest": 1}, "lowest_empty_orbital": {"eV": 3.01, "percent_on_the_guest": 60}}, "+2": {"is_settled": false, "nearest_atoms_Å": {"O": [1.97, 1.97, 1.97], "In": [2.49]}, "largest_move_of_a_host_atom_Å": 0.71, "the_cell's_moment_μB": 4, "moment_on_the_guest_μB": 3.56, "highest_filled_orbital": {"eV": 0.79, "percent_on_the_guest": 64}, "lowest_empty_orbital": {"eV": 3.33, "percent_on_the_guest": 2}}}}, "DD-RSH-CAM": {"moments_and_shares": "Hirshfeld's and Voronoi's, in our DFT code", "by_charge": {"+4": {"is_settled": false, "nearest_atoms_Å": {"O": [1.94, 1.94, 2.0, 2.01, 2.02]}, "largest_move_of_a_host_atom_Å": 0.65, "the_cell's_moment_μB": 6, "moment_on_the_guest_μB": 4.3, "highest_filled_orbital": {"eV": -0.16, "percent_on_the_guest": 0}, "lowest_empty_orbital": {"eV": 3.3, "percent_on_the_guest": 1}}, "+3": {"is_settled": false, "nearest_atoms_Å": {"O": [1.95, 1.98, 1.99, 2.12, 2.17, 2.32]}, "largest_move_of_a_host_atom_Å": 0.58, "the_cell's_moment_μB": 5, "moment_on_the_guest_μB": 4.33, "highest_filled_orbital": {"eV": -0.16, "percent_on_the_guest": 0}, "lowest_empty_orbital": {"eV": 4.38, "percent_on_the_guest": 1}}, "+2": {"is_settled": false, "nearest_atoms_Å": {"O": [2.0, 2.0, 2.0, 2.52]}, "largest_move_of_a_host_atom_Å": 0.7, "the_cell's_moment_μB": 4, "moment_on_the_guest_μB": 3.71, "highest_filled_orbital": {"eV": 0.62, "percent_on_the_guest": 62}, "lowest_empty_orbital": {"eV": 4.44, "percent_on_the_guest": 2}}}}}, "structure": {"host": {"relaxed_in": "r²SCAN", "relaxed_by": "our DFT code", "cell": {"a": 10.157}, "sites": [["In", "8a", 0, 0, 0], ["In", "24d", 0.2839, 0, 0.25], ["O", "48e", 0.0954, 0.1401, 0.6322]], "starting_structure": "a measured one from the Crystallography Open Database"}, "defect_in_r²SCAN": {"supercell_vectors_Å": [[0.0, 0.0, -10.157], [0.0, 10.157, 0.0], [10.157, 0.0, 0.0]], "the_16_nearest_atoms_from_the_guest_by_charge_Å": {"+4": [["O", 0.2, -1.86, 0.0], ["O", 0.18, 0.07, -1.89], ["O", -0.07, 1.93, 0.07], ["O", 0.19, -0.17, 1.92], ["O", -2.01, 0.09, 0.08], ["O", 2.51, 0.11, -0.26], ["In", -1.32, 1.49, 1.8], ["In", -1.48, -1.58, -1.58], ["In", 1.97, -1.31, 1.39], ["In", 1.65, 1.74, -1.37], ["O", -2.5, -0.22, -2.74], ["O", -2.56, -2.69, -0.21], ["In", -3.32, -1.25, 1.32], ["O", -0.1, -2.7, -2.66], ["O", 0.29, 2.5, 2.85], ["O", -2.53, 0.13, 2.89]], "+3": [["O", 0.07, -1.93, 0.14], ["O", 0.08, 0.18, -1.99], ["O", -2.0, 0.21, 0.09], ["O", 2.14, 0.21, -0.16], ["O", 0.11, -0.11, 2.22], ["O", -0.24, 2.41, 0.14], ["In", -1.6, -1.45, -1.55], ["In", 1.81, -1.26, 1.53], ["In", 1.42, 1.93, -1.31], ["In", -1.36, 1.59, 1.8], ["O", -0.24, -2.59, -2.61], ["O", -2.72, -2.52, -0.2], ["In", 1.32, -3.32, -1.21], ["O", -2.66, -0.1, -2.69], ["O", 2.86, -2.54, 0.18], ["In", -3.44, -1.12, 1.35]], "+2": [["O", 0.3, -1.89, 0.38], ["O", -1.89, 0.37, 0.31], ["O", 0.37, 0.32, -1.89], ["In", -1.44, -1.43, -1.42], ["O", 2.53, 0.31, -0.04], ["O", 0.3, -0.05, 2.56], ["O", -0.05, 2.56, 0.31], ["In", 1.62, 1.98, -1.08], ["In", 1.97, -1.09, 1.64], ["In", -1.09, 1.63, 1.98], ["O", -0.02, -2.52, -2.42], ["O", -2.44, -0.01, -2.52], ["O", -2.53, -2.43, 0.0], ["In", 1.54, -3.22, -1.0], ["In", -1.02, 1.55, -3.22], ["In", -3.23, -1.01, 1.55]]}}}, "notes": {"on all the methods": ["Charges from +4 to 0 were calculated, in a supercell of 80 atoms whose images lie 10.2 Å apart. There, at one mean-value k-point, away from Γ, VASP relaxed 72 defect structures with PBEsol, and then, with r²SCAN, the best at each charge that the defect held. A relaxation stops, often at its first step in the second functional, once it is predicted to gain under 4 meV more in the first or 8 meV in the second (16 after its first step), and that gain is counted. One that runs out of steps may have up to 50 meV left. The size correction (after Kumagai and Oba) uses a static permittivity of 10.5. Of the structures in PBEsol, 36 began from random places, at charges of +4, +3 and +2. Where PBEsol left other forms near the best there, the lowest few were relaxed in r²SCAN too. Last, four in PBEsol began from the best structure of a nearby charge. That stage found no clearly lower state that is counted. Since the first supercell's size can decide between close structures, two more of them, at charges of +4 and +3, were relaxed in r²SCAN in a larger one too. No clearly lower state came of that.", "Only its likeliest places and some random ones were calculated, so a lower one may have been missed.", "A guest that takes a host atom's site, and leaves that atom between the others, can count as this defect too, but the search often misses such forms. The values aren't compared with those of the two as separate defects, which may cost less.", "Only the nearest neighbours are listed, so longer bonds may be left out.", "Every value leaves out spin–orbit coupling, which in r²SCAN hardly changes the host's gap.", "The host was relaxed with its symmetry kept. On a coarser k-mesh that both codes took, VASP's gap with the supercell's PAW files differs from our DFT code's in HSE06 by +0.003 eV (+0.1%), and in DD-RSH-CAM by −0.003 eV (−0.1%).", "DD-RSH-CAM's share of exact exchange comes from the electronic permittivity in r²SCAN, and wasn't made self-consistent. Fitted to the screening in the random-phase approximation on r²SCAN's bands, its inverse range is 1.40 Å⁻¹.", "The search can still miss a lower structure. In 91 settled defects of a random sample, twelve further random starting structures at each charge that they held lowered the least energy at some Fermi level by over 0.1 eV in 11, in r²SCAN's first supercell. The median of those falls was 0.4 eV (17% of the gap), and the largest 1.9 eV. Counting unstable charges too, 27 of 424 states fell by over 0.1 eV. This record's values include no such further random structures.", "To scale any error here, 0.1 eV is 3.8% of this crystal's gap in HSE06. The tests and other runs of ours that the methods' notes cite mostly used earlier builds of the programs."], "on r²SCAN": ["Aligned by the mean electrostatic potential, HSE06's valence-band top lies 0.75 eV below r²SCAN's, and its conduction-band bottom 0.19 eV above r²SCAN's, whose gap is 1.66 eV with the supercell's settings. Unless it is said below, a deep level stays put while those edges move, so its depth changes by that edge's shift.", "With r²SCAN, VASP also relaxed the states that are stable or nearly so in a larger supercell, of 160 atoms whose images lie 14.4 Å apart, and corrected them likewise. That changed their energies by −0.45 eV at +4, −0.27 eV at +3 and −0.08 eV at +2. The results include those changes, while the structures and the relaxation that follows a capture are the first cell's. Any other charge takes the change of the nearest one that was repeated. Counting from the valence-band top, the first cell alone gave (+4/+3) at 0.11 eV; (+3/+2) at 1.33 eV; (+2/+1) not settled; (+1/0) not settled. A still larger cell might move (+4/+3), (+3/+2) and the formation energy by up to as much again, either way.", "The level (+2/+1) isn't given: a further electron may well be held like the one before it, but this method can't show how deeply. It isn't known whether the defect can turn negative.", "At a charge of +2, with four unpaired electrons and 88% of the atoms' spin on one Fe, it has 3 O at 1.95 Å, and one In atom has moved 0.7 Å away from it. At a charge of +3, with five unpaired electrons and 82% of the atoms' spin on one Fe, it has 5 O at 1.93 to 2.23 Å. At a charge of +4, with four unpaired electrons and 84% of the atoms' spin on one Fe, it has 5 O at 1.87 to 2.01 Å.", "The atoms then move, by 3.4 amu^½ Å in mass-weighted distance, and give 0.88 eV to phonons, so the emission peaks at 0.63 eV. Of that relaxation, 0.29 eV is the correction for the cell's size, mostly for the ions' polarisation beyond it. The motion and its forces are only those within the cell. By the forces that set off that motion, the phonons' mean energy is 46 meV, and so the Huang–Rhys factor is 19. That makes the band 0.48 eV wide at half its height in the cold, and 0.56 eV at 300 K. The two states' parabolas cross 0.11 eV up, which is the classical barrier to capture without light. Any error in HSE06's gap passes into these energies. Stiff modes rule the phonons' mean energy, so the Huang–Rhys factor is a lower bound. This isn't the light of a transition within Fe's own d or f shells, which wasn't calculated. The hole is taken from its band's edge, though by this method it first traps itself in this crystal, by 0.34 eV, which would lower the zero-phonon line by as much. In our tests of an earlier version of this method in GaN, emission peaks were 0.15 to 0.9 eV too low, or 4 to 26% of its gap.", "Where Fe has a partly filled d or f shell, its levels are less sure, since r²SCAN misplaces such a shell. At a charge of 0 a state with four unpaired electrons lay lowest in PBEsol, but had some of its charge in a band. So the one that was kept, with two unpaired electrons, may be an excited state, and that charge more stable than it seems. That near the valence-band top, and at so high a charge, (+4/+3) may not lie in the gap at all, given the error of the correction for the cell's size.", "Whether a charge more negative than +1 is stable isn't known, since that turns on an energy that this method can't give.", "These numbers aren't settled, and are only for information. With the Fermi level at the valence-band top, the formation energy came out at −0.45 eV or less at a charge of +1 and 2.13 eV or less at 0. A bound isn't a run's energy, but that of the next charge with a weakly bound carrier added.", "With the Fermi level less than 1.49 eV above the valence-band top its energy is below zero, so it would form until it had pushed the Fermi level back.", "The size correction reaches 3.0 eV in the first supercell, so the energy at a charge of +4 and +3 is less sure. The level (+4/+3) lies inside r²SCAN's own valence band, and would leave the gap if it moved with that edge to HSE06's. By this method, the last hole at a charge of +4 is bound hardly more deeply, if at all, than one that traps itself in the perfect crystal, which gains 0.34 eV with its self-interaction avoided. So it may belong or pass to the host, and that charge may not be stable. HSE06 often makes so wide a gap too narrow, by a few tenths of an eV or, in the widest, by over 2 eV, so levels may lie further from one edge or both than is given, and one just inside the true gap may be missed. The edges' error also passes into the formation energies of charged states, and of those with a shallow or localised carrier.", "The chemical potentials rest on energies at 0 K in r²SCAN, by our DFT code, of the elements, the host and any competing phases, each relaxed within its symmetry and searched for lower magnetic states in small cells. Those phases were picked from lists of known and predicted crystals by earlier calculations and learned potentials' estimates, so one may have been missed. Unmeasured cells that seem to be only the host with a little of the guest weren't counted."], "on HSE06": ["Our DFT code then relaxed the perfect cell and seven of the defect's structures in HSE06, on the same lattice. The perfect cell's atoms hardly moved. The valence-band top and the gap of 2.61 eV are HSE06's by our DFT code for the crystal's own cell, whose atoms were relaxed likewise, but on a k-mesh and with its symmetry kept. That hardly changed the gap.", "At each structure's end our DFT code searched for a lower electronic state, with the net spin free. The atoms were held in that search, so it can miss a state that is lower only once they have moved. At a charge of 0 it found a state 0.16 eV lower, with a net moment of 4.0 μB, which isn't counted, since a carrier is in a band or a wide orbital there, which gains too much by exchange with itself in so small a cell.", "At a charge of +4 the defect was also relaxed from the structure and spin that it has in DD-RSH-CAM, which gave no clearly lower state that it holds tightly.", "With r²SCAN, VASP also relaxed the states that are stable or nearly so in a larger supercell, of 160 atoms whose images lie 14.4 Å apart, and corrected them likewise. That changed their energies by −0.45 eV at +4, −0.27 eV at +3 and −0.08 eV at +2. HSE06 wasn't run in that cell, and its energies at those charges are given the same changes. A still larger cell might move a level by up to as much again, either way. Any other charge takes the change of the nearest one that was repeated.", "As the Fermi level rises through the gap, the defect's charge seems to go from +3 to +2, then +1, then 0. (+3/+2) lies 1.33 eV above the valence-band top and 1.28 eV below the conduction-band bottom. (+2/+1) isn't settled: at a charge of +1, a further electron may well be held like the one before it, but this method can't show by how much. (+1/0) isn't settled: at a charge of +1, a further electron may well be held like the one before it, but this method can't show by how much. It isn't known whether the defect can turn negative.", "Not all of that study's levels are settled.", "At a charge of +2, with four unpaired electrons and 88% of the atoms' spin on one Fe, it has 3 O at 1.97 Å, and one In atom has moved 0.7 Å away from it. At a charge of +3, with five unpaired electrons and 82% of the atoms' spin on one Fe, it has 5 O at 1.93 to 2.22 Å.", "In HSE06 some of the charge is in a band at a charge of +1, so that state is left out.", "The defect's own relaxation in HSE06 gained 0.08 eV at +4, 0.03 eV at +3, 0.03 eV at +2 and 0.02 eV at 0.", "At a charge of +2 the defect can capture a hole from the valence-band top, which frees 1.33 eV. The atoms then move, by 3.4 amu^½ Å in mass-weighted distance, and give 1.15 eV to phonons, so the emission peaks at 0.18 eV. Of that relaxation, 0.30 eV is the correction for the cell's size, mostly for the ions' polarisation beyond it. The motion and its forces are only those within the cell. By the forces that set off that motion, the phonons' mean energy is 51 meV, and so the Huang–Rhys factor is 23. That makes the band 0.57 eV wide at half its height in the cold, and 0.66 eV at 300 K. The two states' parabolas cross 0.01 eV up, which is the classical barrier to capture without light. Any error in HSE06's gap passes into these energies. Stiff modes rule the phonons' mean energy, so the Huang–Rhys factor is a lower bound. This isn't the light of a transition within Fe's own d or f shells, which wasn't calculated. By these energies so much of what the capture frees goes to phonons that it would hardly give light, so its peak and width are only for information. This hybrid's light, as it's calculated here, wasn't checked against measurement.", "Where Fe has a partly filled d or f shell, its levels are less sure, since its starting structures and spins come from semilocal functionals, and a hybrid too can misplace such a shell.", "These further numbers aren't settled. States at a charge of +1 and 0 aren't counted, since some of the charge is in a band. If they are counted, then by HSE06's own states, at +4, +3, +2, +1 and 0, (+2/+1) lies 0.23 eV inside the conduction band, and (+1/0) lies 0.53 eV inside the conduction band. The energy of so spread an electron depends on the cell. At its one k-point, the perfect crystal's lowest empty level lies 0.93 eV above the conduction-band bottom, and the electron gains up to 0.12 eV by exchange with itself.", "HSE06 often makes so wide a gap too narrow, by a few tenths of an eV or, in the widest, by over 2 eV, so levels may lie further from one edge or both than is given, and one just inside the true gap may be missed."], "on DD-RSH-CAM": ["Our DFT code then relaxed the perfect cell and seven of the defect's structures in DD-RSH-CAM, on the same lattice. The perfect cell's atoms moved by up to 0.01 Å, which gained 0.03 eV, and the defect's structures were given the same moves beforehand. The valence-band top and the gap of 3.68 eV are DD-RSH-CAM's by our DFT code for the crystal's own cell, whose atoms were relaxed likewise, but on a k-mesh and with its symmetry kept. That hardly changed the gap. DD-RSH-CAM's share of exact exchange falls from 100% at short range to 23% at long range, which is the inverse of the crystal's electronic permittivity, and is half way between at 0.3 Å.", "At each structure's end our DFT code searched for a lower electronic state, with the net spin free. The atoms were held in that search, so it can miss a state that is lower only once they have moved. At a charge of +4 the state that counts is that search's, with six unpaired electrons, and lies 0.13 eV below the state with four unpaired electrons from which the search began, which is part of its gain on relaxing. At a charge of 0 it found a state 0.81 eV lower, with a net moment of 4.0 μB, which isn't counted, since a carrier is in a band or a wide orbital there, which gains too much by exchange with itself in so small a cell.", "At a charge of +4 the defect was also relaxed from the structure and spin that it has in HSE06, which gave no clearly lower state that it holds tightly.", "With r²SCAN, VASP also relaxed the states that are stable or nearly so in a larger supercell, of 160 atoms whose images lie 14.4 Å apart, and corrected them likewise. That changed their energies by −0.45 eV at +4, −0.27 eV at +3 and −0.08 eV at +2. DD-RSH-CAM wasn't run in that cell, and its energies at those charges are given the same changes. A still larger cell might move a level by up to as much again, either way. Any other charge takes the change of the nearest one that was repeated.", "It isn't known whether the defect can turn negative.", "That puts (+4/+3) 2.31 eV and (+3/+2) 1.09 eV below HSE06's conduction-band bottom. Not all of that study's levels are settled.", "At a charge of +2, with four unpaired electrons and 91% of the atoms' spin on one Fe, it has 3 O at 2.00 Å. At a charge of +3, with five unpaired electrons and 87% of the atoms' spin on one Fe, it has 6 O at 1.95 to 2.32 Å. At a charge of +4, with six unpaired electrons and 71% of the atoms' spin on one Fe, it has 5 O at 1.94 to 2.02 Å.", "In DD-RSH-CAM some of the charge is in a band at a charge of +1, so that state is left out.", "The defect's own relaxation in DD-RSH-CAM gained 0.65 eV at +4, 0.12 eV at +3, 0.08 eV at +2 and 0.39 eV at 0.", "Of that relaxation, 0.36 eV is the correction for the cell's size, mostly for the ions' polarisation beyond it. The motion and its forces are only those within the cell. By the forces that set off that motion, the phonons' mean energy is 52 meV, and so the Huang–Rhys factor is 29. That makes the band 0.66 eV wide at half its height in the cold, and 0.75 eV at 300 K. The two states' parabolas cross 0.21 eV up, which is the classical barrier to capture without light. Any error in DD-RSH-CAM's gap passes into these energies. Stiff modes rule the phonons' mean energy, so the Huang–Rhys factor is a lower bound. This isn't the light of a transition within Fe's own d or f shells, which wasn't calculated. This hybrid's light, as it's calculated here, wasn't checked against measurement.", "Where Fe has a partly filled d or f shell, its levels are less sure, since its starting structures and spins come from semilocal functionals, and a hybrid too can misplace such a shell.", "These further numbers aren't settled. States at a charge of +1 and 0 aren't counted, since some of the charge is in a band. If they are counted, then by DD-RSH-CAM's own states, at +4, +3, +2, +1 and 0, (+2/+1) lies 0.02 eV inside the conduction band, and (+1/0) lies 0.19 eV inside the conduction band. The energy of so spread an electron depends on the cell. At its one k-point, the perfect crystal's lowest empty level lies 0.96 eV above the conduction-band bottom, and the electron gains up to 0.41 eV by exchange with itself.", "In the study in r²SCAN, the last hole at a charge of +4 is bound hardly more deeply, if at all, than one that traps itself in the perfect crystal, which gains 0.34 eV with its self-interaction avoided. So it may belong or pass to the host, and that charge may not be stable. In our tests on oxides of Zn, Cd or main-group metals, DD-RSH-CAM's gap was usually wider than the measured one, in nine of them by 0.7 eV on average. So this gap may be too wide, and levels may lie nearer one edge or both than is given.", "The search can miss holes that are trapped on separate anions, and the hybrid was given a further start for them only where its notes say so, on one choice of atoms. So a state with several holes may lie lower than any here, by some tenths of an eV or more, which would move or add levels on the valence band's side."]}, "run_times": ["HSE06 single point, with a search for lower states, in our DFT code (80 atoms): 14 s on one H100.", "HSE06 relaxation, with a search for lower states, in our DFT code, 8 runs (80 to 81 atoms): 13 to 73 s each on one H200.", "HSE06 band edges of the host in our DFT code (40 atoms): 54 s on 16 vCPUs (AMD EPYC).", "HSE06 relaxation of the host's own cell in our DFT code (40 atoms): 105 s on 8 vCPUs (AMD EPYC).", "HSE06 band edges of the host in our DFT code (40 atoms): 225 s on 8 vCPUs (Intel Xeon).", "DD-RSH-CAM single point, with a search for lower states, in our DFT code (80 atoms): 454 s on 8 vCPUs (AMD EPYC).", "DD-RSH-CAM relaxation, with a search for lower states, in our DFT code, 2 runs (80 to 81 atoms): 398 to 1,362 s each on 8 vCPUs (AMD EPYC, Intel Xeon).", "DD-RSH-CAM band edges of the host in our DFT code (40 atoms): 102 s on 16 vCPUs (AMD EPYC).", "DD-RSH-CAM relaxation of the host's own cell in our DFT code (40 atoms): 226 s on 8 vCPUs (Intel Xeon).", "DD-RSH-CAM band edges of the host in our DFT code (40 atoms): 318 s on 8 vCPUs (AMD EPYC).", "DD-RSH-CAM relaxation, with a search for lower states, in our DFT code, 6 runs (81 atoms): 48 to 130 s each on one H200.", "DD-RSH-CAM relaxation, with a search for lower states, in our DFT code (81 atoms): 39 s on one H100.", "HSE06 single point, with a search for lower states, in our DFT code (81 atoms): 15 s on one H200.", "DD-RSH-CAM single point, with a search for lower states, in our DFT code (81 atoms): 28 s on one H200.", "HSE06 single point of a reference in our DFT code (1 atoms): 72 s on 8 vCPUs (AMD EPYC).", "r²SCAN single point, with a search for lower states, in our DFT code, 4 runs (80 to 81 atoms): 42 to 109 s each on 8 vCPUs (AMD EPYC).", "r²SCAN single point of a reference in our DFT code (1 atoms): 8 s on 8 vCPUs (AMD EPYC)."]}